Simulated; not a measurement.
{"material": "amorphous Hf₈₁Mg₁₉ oxide", "family": "amorphous high-κ oxides", "design": {"base": "Hf", "second": "Mg", "second_percent": 19, "third": null, "third_percent": 0, "fourth": null, "fourth_percent": 0, "nitrogen": 0}, "nominal_atomic_percent": {"Hf": 28.83, "Mg": 6.76, "O": 64.41}, "method": "One cell of this glass, which learned potentials quenched from the melt and DFT then relaxed. One cell's values scatter about the glass's. Springs kept the hot anions from pairing. So fast a quench leaves more disorder than a real glass has, and the composition may really crystallise or unmix. VASP then calculated the cells in r²SCAN+rVV10 at one k-point, without spin. A cell counts as relaxed if no force is over 0.15 eV/Å. A learned potential proposes how the ions follow a strain or a field, and directions in which it slides are pinned. That can leave one cell's modulus a fifth too high. The moduli are Voigt's averages, an upper bound. Neighbours are counted within 1.32 times the cation's usual distance to its three nearest anions, and their means are over the cations. The mean bond length averages each kind of bond's median. The formation energy is from the elements' crystals and molecules, whose runs had their own cutoff and k-meshes, with no correction. The electrons' responses are plain r²SCAN's. The spectrum is of independent electrons on a finer mesh, with the empty bands raised by HSE06's shift. Tauc's line is fitted where α is 30,000 to 200,000 per cm, and no gap is given where it ends well below the cells' lowest transitions. The index is at 633 nm, from ε∞ in a finite field, with that spectrum's dispersion.", "check_against_measurements": {"summary": "Against measurements on dense films and bulk glasses of oxides and oxynitrides, this method's mean error, and its root-mean-square error in a change, were: density 1% low and 5% (45 cases); Young's modulus 18% low and 21% (29 cases); index 1% high and 3% (34 cases); dielectric constant κ 3% low and 37% (76 cases); Tauc gap 13% low and 23% (31 cases, and 1 with no value). Over amorphous materials of all sorts, they were 1% high and 2% for 50 bond lengths, and 1% high and 13% for 53 coordination numbers. No formation energy or thermal conductivity was compared.", "properties": {"density": {"bar": "met", "least_change_taken_as_resolved": "12%"}, "Young's modulus": {"bar": "missed, with an error in a change of 21% (23% among films), against a bar of 11% and 64% for predicting no change", "least_change_taken_as_resolved": "26%"}, "refractive index": {"bar": "missed, with an error in a change of 4.1% among films, against a bar of 3.5% and 19% for predicting no change", "least_change_taken_as_resolved": "7%"}, "dielectric constant κ": {"bar": "missed, with an error in a change of 37% (45% among films), against a bar of 15% and 90% for predicting no change", "least_change_taken_as_resolved": "57%"}, "Tauc gap": {"bar": "missed, with an error in a change of 23%, against a bar of 9% and 39% for predicting no change", "least_change_taken_as_resolved": "26%"}, "mean bond length": {"bar": "missed, with an error in a change of 2.7% among films, against a bar of 2% and 22% for predicting no change", "least_change_taken_as_resolved": "4%"}, "mean coordination number": {"bar": "missed, with an error in a change of 13% (15% among films), against a bar of 10% and 69% for predicting no change", "least_change_taken_as_resolved": "17%"}}}, "atoms_in_the_cell": {"Hf": 29, "Mg": 6, "O": 64}, "density_g_per_cm3": 8.803, "youngs_modulus_gpa": 148.219, "mean_coordination": 6.171, "mean_bond_length_angstrom": 2.09, "formation_energy_ev_per_atom": -3.645, "static_dielectric_constant": 20.358, "refractive_index": 2.049, "tauc_gap_ev": 5.707, "bulk_modulus_gpa": 138.959, "shear_modulus_gpa": 56.049, "electronic_dielectric_constant": 4.081, "hse06_gap_between_levels_at_gamma_ev": 5.701, "failures": [], "structure_from_the_learned_potential": {"cubic_cell_side_angstrom": 10.66, "positions_angstrom": {"Hf": [[7.851, 4.029, 6.85], [7.481, 1.026, 5.291], [5.411, 5.639, 4.031], [1.937, 0.978, 2.573], [9.497, 4.008, 0.042], [4.455, 2.179, 8.681], [8.701, 1.072, 1.998], [5.185, 0.013, 1.353], [8.17, 1.513, 8.967], [0.963, 9.02, 1.196], [5.615, 8.907, 4.316], [3.612, 6.903, 1.075], [3.572, 0.436, 5.845], [7.943, 4.042, 3.285], [5.703, 3.77, 0.633], [2.659, 7.131, 8.575], [10.647, 2.965, 4.65], [2.157, 4.004, 0.238], [0.368, 10.128, 7.555], [4.974, 2.398, 3.671], [1.085, 5.601, 2.881], [5.661, 6.633, 7.367], [6.228, 9.002, 9.578], [9.082, 7.532, 9.534], [10.405, 9.94, 4.303], [2.96, 10.174, 9.546], [8.651, 7.313, 3.531], [2.566, 4.626, 6.014], [10.6, 6.992, 6.216]], "Mg": [[10.502, 4.644, 8.083], [8.15, 9.088, 6.886], [6.455, 7.26, 1.499], [0.478, 1.34, 10.368], [2.342, 8.203, 4.309], [1.431, 2.286, 7.868]], "O": [[1.138, 6.121, 7.64], [5.868, 7.097, 5.441], [4.683, 7.876, 8.725], [1.548, 4.032, 4.063], [6.732, 9.838, 5.697], [10.26, 1.132, 8.433], [2.172, 9.01, 8.008], [2.582, 1.511, 9.356], [1.621, 9.74, 3.287], [0.524, 1.181, 4.173], [3.139, 1.6, 4.07], [0.776, 3.573, 6.501], [9.43, 5.659, 9.575], [9.557, 2.866, 2.749], [2.862, 5.041, 1.899], [3.331, 3.184, 7.29], [4.82, 2.039, 1.618], [8.75, 2.926, 5.245], [4.118, 4.266, 4.75], [2.928, 10.531, 1.137], [9.235, 1.933, 0.1], [3.766, 9.217, 5.261], [7.672, 10.204, 8.754], [9.441, 10.538, 6.165], [1.518, 6.41, 4.922], [2.615, 8.286, 10.513], [10.567, 0.172, 1.713], [7.153, 0.256, 1.042], [1.722, 0.698, 6.646], [5.124, 8.589, 0.827], [3.661, 6.101, 7.039], [0.773, 8.839, 5.693], [5.146, 10.608, 3.348], [7.088, 8.464, 3.022], [0.93, 10.148, 9.94], [7.084, 2.068, 3.435], [8.617, 0.085, 3.753], [8.921, 7.892, 5.358], [4.509, 7.24, 3.143], [5.724, 4.074, 2.725], [5.406, 1.55, 5.443], [4.009, 3.54, 10.169], [0.31, 4.86, 1.157], [7.393, 1.954, 7.133], [6.283, 4.852, 7.758], [6.926, 4.608, 5.035], [0.706, 3.533, 9.509], [10.156, 8.382, 2.886], [8.833, 3.487, 8.63], [7.227, 5.986, 2.858], [1.528, 2.344, 1.204], [1.921, 7.393, 2.259], [4.239, 0.403, 7.695], [5.316, 5.786, 0.652], [9.313, 5.451, 6.689], [2.687, 5.863, 10.104], [6.33, 2.48, 9.674], [7.756, 4.029, 1.079], [4.969, 0.008, 9.951], [7.518, 7.934, 0.026], [9.942, 8.313, 7.827], [7.215, 7.746, 8.085], [10.354, 7.913, 0.251], [9.7, 5.45, 3.649]]}}, "structure_relaxed_by_dft": {"cubic_cell_side_angstrom": 10.618, "positions_angstrom": {"Hf": [[7.794, 3.995, 6.833], [7.464, 1.008, 5.273], [5.386, 5.608, 4.007], [1.906, 0.984, 2.577], [9.474, 3.989, 0.046], [4.469, 2.172, 8.638], [8.653, 1.062, 1.986], [5.131, 0.027, 1.35], [8.148, 1.496, 8.944], [0.973, 8.99, 1.187], [5.594, 8.862, 4.307], [3.606, 6.89, 1.056], [3.553, 0.437, 5.825], [7.905, 4.02, 3.269], [5.686, 3.753, 0.632], [2.636, 7.111, 8.535], [10.588, 2.976, 4.622], [2.166, 3.993, 0.233], [0.36, 10.092, 7.538], [4.954, 2.384, 3.667], [1.105, 5.585, 2.866], [5.621, 6.602, 7.348], [6.206, 8.97, 9.55], [9.025, 7.508, 9.483], [10.355, 9.888, 4.292], [2.958, 10.14, 9.48], [8.62, 7.28, 3.495], [2.556, 4.597, 5.976], [10.547, 6.96, 6.189]], "Mg": [[10.438, 4.628, 8.047], [8.115, 9.043, 6.858], [6.419, 7.244, 1.507], [0.498, 1.352, 10.312], [2.327, 8.177, 4.31], [1.431, 2.285, 7.83]], "O": [[1.109, 6.105, 7.625], [5.855, 7.057, 5.426], [4.653, 7.859, 8.691], [1.559, 3.998, 4.028], [6.694, 9.787, 5.696], [10.215, 1.153, 8.389], [2.157, 8.975, 7.956], [2.582, 1.52, 9.323], [1.616, 9.702, 3.282], [0.503, 1.181, 4.174], [3.122, 1.585, 4.065], [0.763, 3.579, 6.473], [9.379, 5.639, 9.548], [9.525, 2.847, 2.73], [2.874, 5.016, 1.904], [3.32, 3.149, 7.236], [4.773, 2.044, 1.608], [8.699, 2.891, 5.238], [4.105, 4.232, 4.723], [2.904, 10.487, 1.134], [9.214, 1.916, 0.106], [3.754, 9.176, 5.245], [7.681, 10.138, 8.726], [9.381, 10.51, 6.141], [1.521, 6.375, 4.904], [2.601, 8.258, 10.45], [10.532, 0.171, 1.717], [7.112, 0.246, 1.011], [1.71, 0.696, 6.62], [5.089, 8.564, 0.821], [3.633, 6.074, 7.003], [0.778, 8.8, 5.675], [5.147, 10.583, 3.346], [7.068, 8.442, 3.008], [0.92, 10.123, 9.868], [7.066, 2.045, 3.403], [8.572, 0.053, 3.727], [8.897, 7.897, 5.306], [4.512, 7.226, 3.126], [5.711, 4.05, 2.711], [5.385, 1.548, 5.441], [4.012, 3.545, 10.1], [0.321, 4.854, 1.151], [7.339, 1.93, 7.124], [6.226, 4.816, 7.751], [6.88, 4.568, 5.018], [0.708, 3.523, 9.468], [10.147, 8.321, 2.857], [8.793, 3.474, 8.601], [7.191, 5.96, 2.846], [1.518, 2.341, 1.199], [1.938, 7.377, 2.25], [4.212, 0.382, 7.675], [5.305, 5.771, 0.649], [9.241, 5.433, 6.654], [2.682, 5.839, 10.067], [6.323, 2.462, 9.654], [7.732, 3.995, 1.084], [4.958, 0.025, 9.904], [7.488, 7.901, 0.048], [9.893, 8.277, 7.782], [7.185, 7.702, 8.067], [10.326, 7.895, 0.215], [9.668, 5.407, 3.657]]}}, "run_times": ["melt and quench on the learned potential PET-MAD-S 1.6 (with VASP's single points, to correct its pressure), 6 runs (99 to 101 atoms): 6,379 to 6,593 s each on 4 vCPUs (AMD EPYC).", "r²SCAN+rVV10 relaxation in VASP, 6 runs (99 to 101 atoms): 293 to 473 s each on 16 vCPUs (AMD EPYC, Intel Xeon).", "r²SCAN response to a field in VASP, 4 runs (99 to 101 atoms): 858 to 1,734 s each on 16 vCPUs (AMD EPYC, Intel Xeon).", "r²SCAN+rVV10 force constants in VASP, 4 runs (99 to 101 atoms): 627 to 842 s each on 16 vCPUs (AMD EPYC).", "r²SCAN+rVV10 elastic constants in VASP, 6 runs (99 to 101 atoms): 774 to 1,447 s each on 16 vCPUs (AMD EPYC, Intel Xeon).", "HSE06 levels in VASP, 4 runs (99 to 101 atoms): 290 to 336 s each on 16 vCPUs (AMD EPYC).", "r²SCAN optical spectrum in VASP, 4 runs (99 to 101 atoms): 483 to 778 s each on 16 vCPUs (AMD EPYC, Intel Xeon)."]}